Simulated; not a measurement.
{"formula": "Zn2SnO4", "space_group": "P4_122", "property": "a dopant's or impurity's charge states, levels and formation energy", "of": {"defect": "Pb on Sn's site"}, "series": ["Guests on Sn's site in Zn2SnO4 (P4_122)", "Pb on Sn's site in different crystals"], "results": {"r²SCAN": {"method": {"name": "r²SCAN supercell at one k-point, searched from several starting structures in PBEsol, corrected for its size, and set against HSE06's band edges, with the energies of the states that are stable or nearly so from a larger supercell of 280 atoms", "program": "VASP 6.6.1 for the supercells and the alignment of the band edges, and our DFT code for the host's permittivities, gap in HSE06 and competing phases, with our own scripts for the search, the relaxations and the size correction", "known_error": "As it's run here, against 16 measured levels of s and p elements on a site (12 in Si or Ge), this method was 0.09 eV off on average, or 7% of the gap (34% at worst), where guessing mid-gap is 31% off. That passed our mark. It gave no value for 2 more. The tests of the method as it's run here weren't blind: the calculation, and our rules for which values count, were refined after results on those cases had been seen, though nothing was fitted to them. Formation energies were checked only for 8 interstitial 3d metals in Si, and were 0.43 eV (16%) from measured ones on average, and mostly too low.", "formation_energies": "They are VASP's, all lowered by 0.02 eV, which is our DFT code's difference from it on single points at a charge of 0, each with its own elements. That is because VASP's PAW files here are lighter."}, "values": {"host_band_gap_in_HSE06_eV": 3.27, "stable_charges": [0], "transition_levels": [], "formation_energy_with_fermi_level_at_valence_band_top_eV": {"0": 0.9, "-1": 4.42, "-2": 8.06}, "formation_energy_with_fermi_level_in_mid_gap_eV": 0.9, "growth_for_these_energies": {"favours_the_defect": "most", "chemical_potentials_from_elements_at_0_K_eV": {"Pb": -1.48, "Sn": -3.41}, "in_equilibrium_with": ["the phases into which the crystal would decompose, in its place", "O₂ gas at 1000 K and 1 bar", "solid Pb₂SnO₄ from the Materials Project", "solid SnO₂ from the Materials Project"]}}, "bader_charges": {"method": "Bader's partition of r²SCAN's density in our DFT code, on VASP's structures and spins, in units of e. They are usually much smaller than formal charges.", "by_the_cell's_charge": {"0": {"guest": 2.12, "atom_that_it_replaces": 2.53, "nearest_neighbours": [{"element": "O", "count": 6, "mean_charge": -1.24, "in_the_perfect_crystal": -1.31}]}}}, "second_code": {"method": "Our DFT code repeated the stable states in r²SCAN as single points on VASP's structures and spins, with its own PAW files and its own energies of the elements. It then searched each for a lower electronic state, with the spin free and the atoms held. The structures, the band edges, any change in a larger supercell and any hydrogen-like estimate are taken from the first calculation, so those aren't checked. For a localised carrier only the closed shell at its structure was repeated, since its energy is taken from that.", "formation_energy_from_the_elements_in_mid_gap": {"VASP_eV": 2.85, "dft_eV": 2.83, "difference_as_percent": -0.6}, "search_by_charge": {"0": "It found no state more than 0.05 eV lower."}}}, "HSE06": {"method": {"name": "HSE06 supercell at one k-point, with the atoms relaxed from where r²SCAN left them after a search in PBEsol, and also from where the other hybrid did, and corrected for its size, with r²SCAN's changes of energy in a larger supercell of 280 atoms", "program": "Our DFT code, after the semilocal runs in VASP 6.6.1, with our own scripts for the search, the relaxations and the size correction", "known_error": "As it's run here, against 18 measured levels of s and p elements on a site (13 in Si or Ge), this method was 0.08 eV off on average, or 9% of the gap (36% at worst), and mostly too high, where guessing mid-gap is 32% off. That passed our mark. The tests of the method as it's run here weren't blind: the calculation, and our rules for which values count, were refined after results on those cases had been seen, though nothing was fitted to them."}, "values": {"stable_charges": null, "transition_levels": null}}, "DD-RSH-CAM": {"method": {"name": "DD-RSH-CAM supercell at one k-point, with the atoms relaxed from where r²SCAN left them after a search in PBEsol, and corrected for its size, with r²SCAN's changes of energy in a larger supercell of 280 atoms", "program": "Our DFT code, after the semilocal runs in VASP 6.6.1, with our own scripts for the search, the relaxations and the size correction", "known_error": "As it's run here, against 16 measured levels of s and p elements on a site (13 in Si or Ge), this method was 0.10 eV off on average, or 10% of the gap (42% at worst), and mostly too high, where guessing mid-gap is 31% off. That passed our mark. It gave no value for 2 more. The tests of the method as it's run here weren't blind: the calculation, and our rules for which values count, were refined after results on those cases had been seen, though nothing was fitted to them."}, "values": {"host_band_gap_eV": 4.78, "stable_charges": null, "transition_levels": [{"charges": "+1/0", "above_valence_band_eV": null, "below_conduction_band_eV": null}]}}}, "formation_energy_from_the_elements_in_mid_gap": {"about": "The guest comes from its element at 0 K, and any atom that it replaces returns to its own, so no compound limits their chemical potentials. The Fermi level is in the middle of HSE06's gap, and each method has its own lowest charge there. The elements have r²SCAN's structures and magnetic orders in each method, but for weak moments and moves worth under 0.05 eV, and any change that r²SCAN found in a larger supercell is added in each. Unless it's noted otherwise, the r²SCAN and rev-vdW-DF2 values are VASP's, shifted by our DFT code's difference from it on single points in r²SCAN. The HSE06 value comes from the same code and supercells as its levels, with no dispersion forces. The rev-vdW-DF2 value comes from single points in VASP on r²SCAN's structures and spins, at each charge within 0.5 eV of the lowest in r²SCAN. HSE06's and rev-vdW-DF2's formation energies haven't been checked against measurements.", "r²SCAN": {"program": "VASP, shifted towards our DFT code", "charge": 0, "energy_eV": 2.83}, "HSE06": {"no_value": "It isn't settled in this method."}, "rev-vdW-DF2": {"program": "VASP, shifted towards our DFT code", "charge": 0, "energy_eV": 2.77}, "agreement": {"on_the_sign": "they agree", "spread_eV": 0.06, "spread_as_percent_of_the_mean_size": 2}}, "explaining_quantities": {"about": "These are for the first supercell, and the charges that came out stable, except those whose energy is only an estimate. Each functional relaxes from the last one's structure, and stops once it's predicted to gain under 8 meV more (16 in r²SCAN, after its first step), so distances may be a few hundredths of an Å off its own minimum, or still the last one's. One k-point can split bonds that should be equal, by as much as 6% for a soft centre in a narrow gap, and so a splitting of that size doesn't show a real distortion. A guest's move off its site may be false too. Orbitals are Kohn–Sham ones at the supercell's one k-point, which misses the band edges, and count from that functional's own valence-band top with no correction for the cell's charge, so they aren't transition levels. The nearest atoms needn't all be bonded.", "host_band_edges_on_r²SCAN's_structure_with_the_mean_potentials_aligned": {"r²SCAN": {"valence_band_top_eV": 0.0, "conduction_band_bottom_eV": 2.01}, "HSE06": {"valence_band_top_eV": -0.96, "conduction_band_bottom_eV": 2.31}}, "host_static_permittivity_in_r²SCAN_principal_values": [10.9, 10.9, 10.9], "r²SCAN": {"moments_and_shares": "within VASP's atomic spheres", "nearest_atoms_of_the_replaced_atom_Å": {"O": [2.04, 2.04, 2.08, 2.08, 2.11, 2.11]}, "by_charge": {"+1": {"is_settled": false, "nearest_atoms_Å": {"O": [2.11, 2.16, 2.17, 2.19, 2.2, 2.21]}, "guest_off_its_site_Å": 0.03, "largest_move_of_a_host_atom_Å": 0.19, "percent_of_the_trapped_carrier_on_the_guest": 0}, "0": {"nearest_atoms_Å": {"O": [2.11, 2.11, 2.17, 2.18, 2.21, 2.22]}, "guest_off_its_site_Å": 0.05, "largest_move_of_a_host_atom_Å": 0.11, "the_cell's_moment_μB": 0, "highest_filled_orbital": {"eV": -0.04, "percent_on_the_guest": 0}, "lowest_empty_orbital": {"eV": 2.56}}}}, "HSE06": {"moments_and_shares": "Hirshfeld's and Voronoi's, in our DFT code", "nearest_atoms_of_the_replaced_atom_Å": {"O": [2.03, 2.03, 2.07, 2.07, 2.1, 2.1]}, "by_charge": {"0": {"is_settled": false, "nearest_atoms_Å": {"O": [2.1, 2.1, 2.15, 2.15, 2.19, 2.2]}, "guest_off_its_site_Å": 0.04, "largest_move_of_a_host_atom_Å": 0.11, "the_cell's_moment_μB": 0, "highest_filled_orbital": {"eV": -0.02, "percent_on_the_guest": 1}, "lowest_empty_orbital": {"eV": 3.89, "percent_on_the_guest": 6}}}}, "DD-RSH-CAM": {"moments_and_shares": "Hirshfeld's and Voronoi's, in our DFT code", "nearest_atoms_of_the_replaced_atom_Å": {"O": [2.01, 2.02, 2.06, 2.06, 2.09, 2.09]}, "by_charge": {"+2": {"is_settled": false, "nearest_atoms_Å": {"O": [2.07, 2.07, 2.08, 2.09, 2.19, 2.19]}, "guest_off_its_site_Å": 0.3, "largest_move_of_a_host_atom_Å": 0.84, "the_cell's_moment_μB": 0, "highest_filled_orbital": {"eV": -0.04, "percent_on_the_guest": 0}, "lowest_empty_orbital": {"eV": 4.98, "percent_on_the_guest": 14}}, "+1": {"is_settled": false, "nearest_atoms_Å": {"O": [2.08, 2.12, 2.14, 2.15, 2.17, 2.17]}, "guest_off_its_site_Å": 0.04, "largest_move_of_a_host_atom_Å": 0.26, "the_cell's_moment_μB": 1, "moment_on_the_guest_μB": 0.0, "highest_filled_orbital": {"eV": 0.02, "percent_on_the_guest": 1}, "lowest_empty_orbital": {"eV": 3.63, "percent_on_the_guest": 1}}, "0": {"is_settled": false, "nearest_atoms_Å": {"O": [2.09, 2.09, 2.14, 2.14, 2.18, 2.18]}, "guest_off_its_site_Å": 0.04, "largest_move_of_a_host_atom_Å": 0.1, "the_cell's_moment_μB": 0, "highest_filled_orbital": {"eV": 0.04, "percent_on_the_guest": 2}, "lowest_empty_orbital": {"eV": 5.41, "percent_on_the_guest": 4}}}}}, "structure": {"host": {"relaxed_in": "r²SCAN", "relaxed_by": "our DFT code", "cell": {"a": 6.133, "c": 8.615}, "sites": [["Zn", "4a", 0, 0.225, 0], ["Zn", "4c", 0.2538, 0.2538, 0.375], ["Sn", "4b", 0.5, 0.2339, 0], ["O", "8d", 0.0103, 0.2554, 0.7561], ["O", "8d", 0.2574, 0.4776, 0.9901]], "starting_structure": "a calculated one from the Alexandria database"}, "defect_in_r²SCAN": {"supercell_vectors_Å": [[6.133, 6.133, -8.615], [6.133, -6.133, -8.615], [-6.133, 6.133, -8.615]], "the_16_nearest_atoms_from_the_guest_by_charge_Å": {"+1, not settled": [["O", 1.57, -1.41, 0.07], ["O", 0.16, 0.17, 2.15], ["O", -1.61, -1.45, -0.19], ["O", -1.55, 1.54, -0.12], ["O", 1.55, 1.56, 0.08], ["O", -0.23, 0.08, -2.2], ["Zn", 3.08, -0.02, 0.0], ["Zn", -1.65, -1.4, -2.2], ["Zn", 1.72, -1.41, 2.18], ["Zn", -3.11, -0.01, -0.05], ["Sn", 1.65, 1.67, 2.16], ["Sn", -1.68, 1.67, -2.19], ["Zn", -1.52, -3.02, 1.07], ["Zn", 1.54, -3.01, -1.09], ["Zn", -1.53, 0.16, 3.25], ["Zn", 1.53, 0.14, -3.29]], "0": [["O", 1.58, -1.39, 0.09], ["O", -1.59, -1.39, -0.09], ["O", 0.17, 0.19, 2.16], ["O", -0.17, 0.19, -2.16], ["O", 1.55, 1.58, 0.1], ["O", -1.55, 1.58, -0.1], ["Zn", 3.08, 0.0, 0.02], ["Zn", -3.09, 0.01, -0.02], ["Zn", 1.71, -1.38, 2.19], ["Zn", -1.72, -1.38, -2.19], ["Sn", 1.65, 1.69, 2.17], ["Sn", -1.65, 1.69, -2.17], ["Zn", 1.51, -2.97, -1.09], ["Zn", -1.51, -2.97, 1.08], ["Zn", -1.52, 0.18, 3.25], ["Zn", 1.52, 0.18, -3.25]]}}}, "notes": {"on all the methods": ["Charges from +2 to −2 were calculated, in a supercell of 112 atoms whose images lie 12.2 Å apart. There, at one mean-value k-point, away from Γ, VASP relaxed 37 defect structures with PBEsol, and then, with r²SCAN, the best at each charge that the defect held. A relaxation stops, often at its first step in the second functional, once it is predicted to gain under 4 meV more in the first or 8 meV in the second (16 after its first step), and that gain is counted. One that runs out of steps may have up to 50 meV left. The size correction (after Kumagai and Oba) uses a static permittivity of 10.9. Of the structures in PBEsol, 8 began from random distortions, at charges of 0 and −1. Where PBEsol left other forms near the best there, the lowest few were relaxed in r²SCAN too. That stage found no clearly lower state that is counted.", "An electron that might trap itself beside it wasn't sought.", "Every value leaves out spin–orbit coupling, which in r²SCAN hardly changes the host's gap.", "The host was relaxed with its symmetry kept. On a coarser k-mesh that both codes took, VASP's gap with the supercell's PAW files differs from our DFT code's in HSE06 by −0.052 eV (−1.6%), and in DD-RSH-CAM by −0.070 eV (−1.5%). The conduction-band bottom is set by our DFT code's gap, so depths below it from VASP's cells would change by as much against VASP's own.", "DD-RSH-CAM's share of exact exchange comes from the electronic permittivity in r²SCAN, and wasn't made self-consistent. Fitted to the screening in the random-phase approximation on r²SCAN's bands, its inverse range is 1.46 Å⁻¹.", "The search can still miss a lower structure. In 91 settled defects of a random sample, twelve further random starting structures at each charge that they held lowered the least energy at some Fermi level by over 0.1 eV in 11, in r²SCAN's first supercell. The median of those falls was 0.4 eV (17% of the gap), and the largest 1.9 eV. Counting unstable charges too, 27 of 424 states fell by over 0.1 eV. This record's values include no such further random structures.", "To scale any error here, 0.1 eV is 3.1% of this crystal's gap in HSE06. The tests and other runs of ours that the methods' notes cite mostly used earlier builds of the programs."], "on r²SCAN": ["Aligned by the mean electrostatic potential, HSE06's valence-band top lies 0.96 eV below r²SCAN's, and its conduction-band bottom 0.30 eV above r²SCAN's, whose gap is 2.01 eV with the supercell's settings. Unless it is said below, a deep level stays put while those edges move, so its depth changes by that edge's shift.", "With r²SCAN, VASP also relaxed the states that are stable or nearly so in a larger supercell, of 280 atoms whose images lie 16.2 Å apart, and corrected them likewise. That changed their energies by +0.01 eV at +1 with the hole trapped and −0.01 eV at 0. One more state was run in that cell, but at a charge of −1, a carrier that was held in the first cell didn't stay localised there by our test, which can be too strict, so its energy is less sure. The results include those changes, while the structures and the relaxation that follows a capture are the first cell's. Any other charge takes the change of the nearest one that was repeated without a trapped carrier. Counting from the valence-band top, the first cell alone gave (+1/0) at 0.44 eV. Not all of that is settled.", "No negative state was found to be stable in the gap (though the crossing (0/−1) lies only 0.25 eV inside the conduction band).", "At a charge of 0, it has 6 O at 2.11 to 2.22 Å, where Sn had 6 O at 2.03 to 2.11 Å. At a charge of +1 the defect has the localised hole. 29% of its orbital is on one Zn, with 53% in all on four O nearby. The Zn's 6 bonds to O, of 2.04 to 2.23 Å, change by between −0.15 and +0.03 Å.", "At a charge of +2 it or the atoms near it can rearrange, but the best such structure that was found misses being stable by 0.71 eV where it comes nearest: it has 6 O at 2.09 to 2.23 Å, where Sn had 6 O at 2.03 to 2.11 Å, and lies 0.3 Å off the site, and 2 O atoms have moved 0.8 Å off their sites, and two O have formed a bond of 1.57 Å.", "These energies put the crystal 7 meV per atom above its competing phases of other formulas, which is within the functional's error, so it is taken as level with them, which narrows the chemical potentials' range or fixes them.", "The following capture's numbers are only for information, and aren't settled, since the energy of one of its two charges isn't. At a charge of +1 the defect can capture an electron from the conduction-band bottom, which frees 2.85 eV. The atoms then move, by 1.5 amu^½ Å in mass-weighted distance, and give 0.64 eV to phonons, so the emission peaks at 2.21 eV. Of that relaxation, 0.26 eV is the correction for the cell's size, mostly for the ions' polarisation beyond it. The motion and its forces are only those within the cell. By the forces that set off that motion, the phonons' mean energy is 61 meV, and so the Huang–Rhys factor is 10. That makes the band 0.46 eV wide at half its height in the cold, and 0.51 eV at 300 K. The two states' parabolas cross 1.9 eV up, which is the classical barrier to capture without light. Any error in HSE06's gap passes into these energies.", "Spin–orbit coupling is left out, and could move a level in the 6p shell of Pb by half an eV or more, though hardly one in its 6s shell.", "A hole traps itself beside it by 0.42 eV, and in the perfect crystal by 0.42 eV, so the defect hardly binds it, and the energy and levels at a charge of +1 aren't counted.", "These numbers aren't settled, and are only for information. With the Fermi level at the valence-band top, the formation energy came out at 1.18 eV at a charge of +2 and 0.47 eV at +1. A localised carrier's energy is from an orbital of the distorted cell without it, and moves with its band edge from r²SCAN to HSE06. Counted from the valence-band top, the runs put the level (+1/0) at 0.42 eV.", "O₂ is taken as no richer than at 1000 K and 1 bar, and all else is at 0 K.", "In GaN, two holes that spread as far over their neighbours as this one still came out about 0.2 eV too deep, or 6% of its gap, in the larger supercell. HSE06 often makes so wide a gap too narrow, by a few tenths of an eV or, in the widest, by over 2 eV, so levels may lie further from one edge or both than is given, and one just inside the true gap may be missed. The edges' error also passes into the formation energies of charged states, and of those with a shallow or localised carrier.", "The chemical potentials rest on energies at 0 K in r²SCAN, by our DFT code, of the elements, the host and any competing phases, each relaxed within its symmetry and searched for lower magnetic states in small cells. Those phases were picked from lists of known and predicted crystals by earlier calculations and learned potentials' estimates, so one may have been missed. Unmeasured cells that seem to be only the host with a little of the guest weren't counted.", "Only the nearest neighbours are listed, so longer bonds may be left out."], "on HSE06": ["Our DFT code then relaxed the perfect cell and seven of the defect's structures in HSE06, on the same lattice. The perfect cell's atoms moved by up to 0.02 Å, which gained 0.13 eV, and the defect's structures were given the same moves beforehand. The valence-band top and the gap of 3.31 eV are HSE06's by our DFT code for the crystal's own cell, whose atoms were relaxed likewise, but on a k-mesh and with its symmetry kept. That widened the gap by 0.04 eV.", "At each structure's end our DFT code searched for a lower electronic state, with the net spin free. The atoms were held in that search, so it can miss a state that is lower only once they have moved. For the states that count it found none more than 0.03 eV lower.", "At a charge of +1 the defect was also relaxed from the structure and spin that it has in DD-RSH-CAM, which gave the state that counts, whose gain on relaxing is from there.", "With r²SCAN, VASP also relaxed the states that are stable or nearly so in a larger supercell, of 280 atoms whose images lie 16.2 Å apart, and corrected them likewise. That changed their energies by +0.01 eV at +1 and −0.01 eV at 0. One more state was run in that cell, but at a charge of −1, a carrier that was held in the first cell didn't stay localised there by our test, which can be too strict, so its energy is less sure. HSE06 wasn't run in that cell, and its energies at those charges are given the same changes. Any other charge takes the change of the nearest one that was repeated without a trapped carrier. Where its own hole is spread and not trapped, that state takes the change of the one without it.", "Its levels in HSE06 aren't settled, since the study in r²SCAN, with self-interaction taken out, traps a hole on it, and the hybrid binds it less than that study does, and by under 0.6 eV if at all, starting from a structure from that study.", "Counting from the valence-band top, the study from r²SCAN's energies, in HSE06's gap of 3.27 eV on r²SCAN's structure, has (+1/0) at 0.42 eV. That study's energy at a charge of +1 isn't plain r²SCAN's, whose self-interaction tends to spread a carrier. The trapped hole's energy is taken from its orbital, as calculated in the same structure without that carrier. Not all of that study's levels are settled.", "These further numbers aren't settled. By HSE06's own states, at +2, +1, 0, −1 and −2, (+1/0) lies 0.06 eV above the valence-band top."], "on DD-RSH-CAM": ["Our DFT code then relaxed the perfect cell and six of the defect's structures in DD-RSH-CAM, on the same lattice. The perfect cell's atoms moved by up to 0.04 Å, which gained 0.55 eV, and the defect's structures were given the same moves beforehand. The valence-band top and the gap of 4.78 eV are DD-RSH-CAM's by our DFT code for the crystal's own cell, whose atoms were relaxed likewise, but on a k-mesh and with its symmetry kept. That widened the gap by 0.08 eV. DD-RSH-CAM's share of exact exchange falls from 100% at short range to 24% at long range, which is the inverse of the crystal's electronic permittivity, and is half way between at 0.3 Å.", "The study in r²SCAN has these doubts. A hole traps itself beside it by 0.42 eV, and in the perfect crystal by 0.42 eV, so the defect hardly binds it, and the energy and levels at a charge of +1 aren't counted. The hybrid started only from its structures, so a level beside a charge of +1 isn't settled here either.", "At a charge of +2, some of the holes are in a bond between the host's own O atoms. In DD-RSH-CAM the lowest such bond that we found in the perfect crystal, calculated likewise, has its own level (+2/0) 1.11 eV above the valence-band top. The defect's state in DD-RSH-CAM lies 0.18 eV higher than it would with such holes in such bonds far away (by that bond's energy in the first supercell), so they are taken as the host's, and that method counts no charge from +2 up. Whether a charge more positive than +1 is stable isn't known.", "At each structure's end our DFT code searched for a lower electronic state, with the net spin free. The atoms were held in that search, so it can miss a state that is lower only once they have moved. For the states that count it found none more than 0.03 eV lower.", "With r²SCAN, VASP also relaxed the states that are stable or nearly so in a larger supercell, of 280 atoms whose images lie 16.2 Å apart, and corrected them likewise. That changed their energies by +0.01 eV at +1 and −0.01 eV at 0. One more state was run in that cell, but at a charge of −1, a carrier that was held in the first cell didn't stay localised there by our test, which can be too strict, so its energy is less sure. DD-RSH-CAM wasn't run in that cell, and its energies at those charges are given the same changes. Any other charge takes the change of the nearest one that was repeated without a trapped carrier. Where its own hole is spread and not trapped, that state takes the change of the one without it.", "As the Fermi level rises through the gap, the defect's charge seems to go from +2 to +1, then 0. (+2/+1) isn't settled, and came out 0.80 eV above the valence-band top and 3.98 eV below the conduction-band bottom. (+1/0) isn't settled, and came out 1.25 eV above the valence-band top and 3.53 eV below the conduction-band bottom. No negative state was found to be stable in the gap (though the crossing (0/−1) lies only 0.18 eV inside the conduction band).", "Counting from the valence-band top, the study from r²SCAN's energies, in HSE06's gap of 3.3 eV, has (+1/0) at 0.42 eV. That puts (+1/0) 2.85 eV below HSE06's conduction-band bottom. That study's energy at a charge of +1 isn't plain r²SCAN's, whose self-interaction tends to spread a carrier. The trapped hole's energy is taken from its orbital, as calculated in the same structure without that carrier. Not all of that study's levels are settled.", "At a charge of 0, it has 6 O at 2.09 to 2.18 Å, where Sn had 6 O at 2.01 to 2.09 Å. At a charge of +1, with one unpaired electron and 87% of the atoms' spin on one O, it has 6 O at 2.08 to 2.17 Å, where Sn had 6 O at 2.01 to 2.09 Å. At a charge of +2, it has 6 O at 2.07 to 2.19 Å, where Sn had 6 O at 2.01 to 2.09 Å, and lies 0.3 Å off the site, and 2 O atoms have moved 0.8 Å off their sites, and two O have formed a bond of 1.49 Å.", "The defect's own relaxation in DD-RSH-CAM gained 0.09 eV at +2, 0.62 eV at +1, 0.02 eV at 0, 0.02 eV at −1 and 0.03 eV at −2. With self-interaction taken out, the study in r²SCAN traps a hole 0.42 eV from the valence-band top, at a charge of +1. Methods can differ by half an eV or more on such a carrier, even on one structure.", "The following capture's numbers are only for information, and aren't settled, since its level isn't. At a charge of +1 the defect can capture an electron from the conduction-band bottom, which frees 3.53 eV. The atoms then move, by 3.5 amu^½ Å in mass-weighted distance, and give 1.47 eV to phonons, so the emission peaks at 2.07 eV. Of that relaxation, 0.23 eV is the correction for the cell's size, mostly for the ions' polarisation beyond it. The motion and its forces are only those within the cell. By the forces that set off that motion, the phonons' mean energy is 46 meV, and so the Huang–Rhys factor is 32. That makes the band 0.61 eV wide at half its height in the cold, and 0.72 eV at 300 K. The two states' parabolas cross 0.73 eV up, which is the classical barrier to capture without light. Any error in DD-RSH-CAM's gap passes into these energies.", "Spin–orbit coupling is left out, and could move a level in the 6p shell of Pb by half an eV or more, though hardly one in its 6s shell.", "In our tests on oxides of Zn, Cd or main-group metals, DD-RSH-CAM's gap was usually wider than the measured one, in nine of them by 0.7 eV on average. So this gap may be too wide, and levels may lie nearer one edge or both than is given.", "The search can miss holes that are trapped on separate anions, and the hybrid was given a further start for them only where its notes say so, on one choice of atoms. So a state with several holes may lie lower than any here, by some tenths of an eV or more, which would move or add levels on the valence band's side.", "This Pb has no valence electron left to give once the defect's charge is 0, so at +2 the further holes are on the host's atoms.", "Only the nearest neighbours are listed, so longer bonds may be left out."]}, "run_times": ["HSE06 single point, with a search for lower states, in our DFT code (112 atoms): 18 s on one H100.", "HSE06 relaxation, with a search for lower states, in our DFT code (112 atoms): 21 s on one H200.", "HSE06 band edges of the host in our DFT code (28 atoms): 30 s on 16 vCPUs (AMD EPYC).", "HSE06 relaxation of the host's own cell in our DFT code (28 atoms): 87 s on 8 vCPUs (AMD EPYC).", "HSE06 band edges of the host in our DFT code (28 atoms): 61 s on 8 vCPUs (AMD EPYC).", "HSE06 relaxation, with a search for lower states, in our DFT code, 7 runs (112 atoms): 627 to 2,931 s each on 16 vCPUs (AMD EPYC).", "DD-RSH-CAM single point, with a search for lower states, in our DFT code, 2 runs (112 atoms): 353 to 419 s each on 16 vCPUs (AMD EPYC).", "DD-RSH-CAM relaxation, with a search for lower states, in our DFT code, 7 runs (112 atoms): 544 to 5,099 s each on 16 vCPUs (AMD EPYC).", "DD-RSH-CAM band edges of the host in our DFT code (28 atoms): 41 s on 16 vCPUs (AMD EPYC).", "DD-RSH-CAM relaxation of the host's own cell in our DFT code (28 atoms): 169 s on 8 vCPUs (Intel Xeon).", "DD-RSH-CAM band edges of the host in our DFT code (28 atoms): 123 s on 8 vCPUs (AMD EPYC).", "r²SCAN single point, with a search for lower states, in our DFT code, 3 runs (112 atoms): 59 to 120 s each on 16 vCPUs (AMD EPYC, Intel Xeon).", "r²SCAN single point of a reference in our DFT code, 2 runs (1 to 2 atoms): 3 to 4 s each on 8 vCPUs (AMD EPYC)."]}